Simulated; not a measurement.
{"step": "the O vacancy + H₂ → 2 H on its cations", "site": "a vacancy of O", "place": "1.2 Å into the amorphous Hf₀.₅Zr₀.₅O₂ from interface 1, amorphous Hf₀.₅Zr₀.₅O₂ under amorphous SiO₂", "stack": "amorphous Hf₀.₅Zr₀.₅O₂ on amorphous SiO₂", "series": ["the reactions of one O vacancy (at O222, a vacancy of O) in a stack of amorphous Hf₀.₅Zr₀.₅O₂ on amorphous SiO₂, by the reagent", "the O vacancy + H₂ → 2 H on its cations, at the vacancy that O222 leaves in a stack of amorphous HfO₂ on amorphous SiO₂, and in stacks of the same bonding, by the share of Zr among Hf and Zr"], "model": "The clean cell has 225 atoms and is 11.0 × 11.0 Å in the plane. It repeats 12 Å of amorphous Hf₀.₅Zr₀.₅O₂ and 12 Å of amorphous SiO₂, with no vacuum. The periodic stack has 12 Å of amorphous Hf₀.₅Zr₀.₅O₂ and 12 Å of amorphous SiO₂, with two abrupt interfaces and no hydrogen. Both glasses were melted and quenched together, with walls to keep their cations from mixing, on the learned potential NEP89, and then annealed on the learned potential PET-MAD, while a restraint kept the layers from polarising along the normal. This one was chosen from 12 that r²SCAN relaxed, by their energies, gaps, built-in fields and odd coordinations. It was made with Hf, of which Zr then replaced half. r²SCAN aged it by keeping whichever of 483 local disturbances lowered it, and relaxed its atoms and its period at a fixed area. It is one model of many possible local structures.", "method": "Plane-wave PAW DFT in our DFT code, with waves that fade out about a cutoff of 510 eV and end at 561, the one k-point (¼, ¼, ¼) and 0.01 eV of Gaussian smearing. A model of springs sketched routes for this step, with its possible partners and the sides from which they meet. PET-MAD and another learned potential followed those, and proposed 2 routes. The meta-GGA r²SCAN took a single point at each one's top, and relaxed the ends of each, with all atoms free in a fixed lattice. It ran a climbing-image nudged elastic band of five inner images on 2 of them, and the one with about the lowest top is given, with a preference for the named bonds and for low ends. The screened hybrid HSE06 then relaxed that route's ends and band again. The values in the double range-separated hybrid HISS are single points on HSE06's structures. The values in r²SCAN+rVV10 and the GGA RPBE are single points on r²SCAN's structures. The periodic images of each stage's fitted dipole are removed by this study's own model of layered dielectrics. Every functional's start, top and end were solved with a search for lower electronic states. This is one step at one site of one model, and another mechanism can be lower. The energies have no vibrations, tunnelling or temperature.", "known_errors": "Against 10 measured activation energies of H₂'s reaction with dangling bonds and of the H's loss, with zero-point terms, HSE06 was 0.35 eV off on average (16% of their size). That missed our marks, but beat predicting no change between like cases. The others' mean misses were: HISS 0.36 eV (17%), r²SCAN 0.39 eV (18%). At the Si and Ge of a channel, its barriers counted from H₂ in the gas were on average 0.33 eV too low (21%), and its energies to free an H atom 0.48 eV too high (18%). Some of the measured barriers count from H₂ dissolved in the oxide, which could move that first error by 0.1 eV (6%) either way. Those are all in Si, SiGe, SiC or SiO₂, and no other material's, passivant's or step's energy was checked. In 162 cases drawn at random, a wider search from another seed found a top over 0.1 eV lower in r²SCAN for 11, by up to 1.05 eV (65% of its barrier). In 124 cases, VASP's r²SCAN barrier on the same structures differed by 0.01 eV on average (0.9%). A site alone was relaxed once from the clean stack's structure, with no search for lower forms. ", "notes": ["In HSE06 an atom over 5 Å away moves by over 0.4 Å between the ends, so the energies may include a change in the stack itself.", "In r²SCAN the start's H₂ is stretched, so it is bound to the site and not free.", "The two paths differ in whether Hf24–H226 and Hf24–H227 change, so some of the functionals' spread may come from that.", "HSE06's start relaxed to another structure than r²SCAN's, with an atom over 0.7 Å away, so their reaction energies and the barriers from there can't be compared."], "conventions": "The reaction energy is the end's less the start's. Each is this route's own local minimum, with the reactants or the products side by side, and their lowest form can lie well under it. Atoms keep their numbers in the clean stack, but for added ones and the site's own H, which follow those, and z runs across the layers. Each near atom is given in one periodic image, so a bond may cross the cell's edge. An IAO charge is an atom's charge in our DFT code's intrinsic atomic orbitals.", "bonds_in_HSE06": {"broken": ["H226–H227"], "formed": ["Hf20–H227", "Hf24–H226", "Hf24–H227", "Hf40–H226"]}, "barrier_eV": {"HSE06": 0.47, "HISS": 0.56, "r²SCAN": 0.1, "r²SCAN+rVV10": 0.1, "RPBE": 0.17}, "reverse_barrier_eV": {"HSE06": 1.98, "HISS": 2.17, "r²SCAN": 1.9, "r²SCAN+rVV10": 1.87, "RPBE": 1.74}, "reaction_energy_eV": {"HSE06": -1.5, "HISS": -1.61, "r²SCAN": -1.8, "r²SCAN+rVV10": -1.77, "RPBE": -1.57}, "eV over the neutral site alone and H₂ in the gas": {"start": {"HSE06": 0.27, "HISS": 0.23, "r²SCAN": 0.49, "r²SCAN+rVV10": 0.38, "RPBE": 0.85}, "top": {"HSE06": 0.74, "HISS": 0.79, "r²SCAN": 0.59, "r²SCAN+rVV10": 0.49, "RPBE": 1.02}, "end": {"HSE06": -1.23, "HISS": -1.38, "r²SCAN": -1.31, "r²SCAN+rVV10": -1.39, "RPBE": -0.73}}, "agreement_of_the_functionals": "The hybrids' path and the others' join different structures, so their values can't be compared.", "paths": {"HSE06": {"distance_along_it_angstrom": [0.0, 1.06, 2.49, 3.99, 5.24, 6.61, 8.04], "uncorrected_energy_eV": [0.0, 0.03, 0.13, 0.32, 0.47, -1.28, -1.5], "lengths_angstrom": {"Hf20–H227": [3.72, 3.34, 2.94, 2.96, 2.7, 1.95, 1.88], "Hf24–H226": [4.3, 4.0, 3.27, 2.38, 2.01, 2.03, 2.02], "Hf24–H227": [4.79, 4.16, 3.07, 2.25, 1.97, 1.95, 1.88], "Hf40–H226": [3.66, 3.72, 3.6, 3.21, 2.67, 2.05, 1.95], "H226–H227": [0.74, 0.74, 0.74, 0.77, 0.95, 1.92, 1.98]}}, "r²SCAN": {"distance_along_it_angstrom": [0.0, 0.63, 1.19, 1.83, 2.62, 3.31, 3.85], "uncorrected_energy_eV": [0.0, 0.01, 0.1, -0.58, -1.56, -1.78, -1.8], "lengths_angstrom": {"Hf20–H227": [2.96, 3.05, 2.72, 2.23, 1.95, 1.89, 1.87], "Hf24–H226": [2.23, 2.19, 2.02, 1.93, 2.03, 2.01, 2.02], "Hf40–H226": [3.13, 2.92, 2.66, 2.49, 2.04, 1.97, 1.95], "H226–H227": [0.79, 0.8, 0.94, 1.53, 1.89, 1.98, 1.99]}}}, "hydrogen's_vibrations_in_r²SCAN": {"moving_atoms_with_all_others_held": ["H226", "H227"], "harmonic_modes_per_cm": {"start": [199, 507, 608, 820, 1205, 3620], "top": ["562i", 520, 879, 1139, 1749, 1945], "end": [682, 875, 1005, 1286, 1578, 1918], "H₂ in the gas": [4437]}, "zero_point_energy_to_add_eV": {"barrier": {"H": -0.045, "D": -0.032}, "top_over_H₂_in_the_gas": {"H": 0.11, "D": 0.08}, "reverse_barrier": {"H": -0.069, "D": -0.049}, "reaction_energy": {"H": 0.024, "D": 0.017}}}, "rates": {"about": "Estimates as (kT/h) exp(−barrier/kT), with any zero-point term above, and with no entropy or tunnelling. They are for atoms that already lie as at that end, so the supply of a reactant isn't in them. A barrier under 0.15 eV has none, nor has a path with no top between its ends, or an end that is held or that lies over a dip. The isotope ratio is from the harmonic partition functions of the modes above. An error of 0.1 eV is a factor of 18 at 125 °C, and of 6 at 400 °C.", "forward at 125 °C": {"log10_per_second": {"HSE06": 7.5, "HISS": 6.4}, "rate_over_that_with_D_for_every_moving_H": 2.1}, "forward at 400 °C": {"log10_per_second": {"HSE06": 10.0, "HISS": 9.3}, "rate_over_that_with_D_for_every_moving_H": 1.9}, "reverse at 125 °C": {"log10_per_second": {"HSE06": -11.3, "HISS": -13.7, "r²SCAN": -10.3, "r²SCAN+rVV10": -9.9, "RPBE": -8.2}, "rate_over_that_with_D_for_every_moving_H": 1.8}, "reverse at 400 °C": {"log10_per_second": {"HSE06": -1.2, "HISS": -2.6, "r²SCAN": -0.6, "r²SCAN+rVV10": -0.3, "RPBE": 0.6}, "rate_over_that_with_D_for_every_moving_H": 1.5}}, "electrons_in_HSE06": {"gap of amorphous Hf₀.₅Zr₀.₅O₂, eV": 5.31, "start": {"iao_charges": {"H226": 0.02, "H227": -0.02, "Hf24": 1.38, "Hf40": 1.41, "Hf20": 1.3}, "localised orbitals over the valence edge of amorphous Hf₀.₅Zr₀.₅O₂": [{"eV": 3.0, "spin": "both", "filling": 1.0, "largest_shares": {"Hf24": 0.24, "Hf40": 0.23, "Hf20": 0.19, "O50": 0.06}}]}, "top": {"iao_charges": {"H226": -0.03, "H227": -0.08, "Hf24": 1.28, "Hf40": 1.5, "Hf20": 1.38}, "localised orbitals over the valence edge of amorphous Hf₀.₅Zr₀.₅O₂": [{"eV": 3.08, "spin": "both", "filling": 1.0, "largest_shares": {"H227": 0.21, "H226": 0.17, "Hf20": 0.13, "Hf24": 0.12}}]}, "end": {"iao_charges": {"H226": -0.3, "H227": -0.26, "Hf24": 1.48, "Hf40": 1.61, "Hf20": 1.47}, "localised orbitals over the valence edge of amorphous Hf₀.₅Zr₀.₅O₂": [{"eV": 0.4, "spin": "both", "filling": 1.0, "largest_shares": {"H226": 0.27, "H227": 0.22, "O80": 0.07, "O162": 0.07}}]}}, "ends_in_HSE06": {"start": [{"atom": "H226", "bonds_angstrom": {"H227": 0.741}}, {"atom": "H227", "bonds_angstrom": {"H226": 0.741}}, {"atom": "Hf24", "bonds_angstrom": {"O72": 1.959, "O162": 2.069, "O80": 2.096, "O191": 2.159, "O195": 2.188}}, {"atom": "Hf40", "bonds_angstrom": {"O46": 1.977, "O50": 2.024, "O198": 2.211, "O114": 2.215, "O207": 2.375}}, {"atom": "Hf20", "bonds_angstrom": {"O91": 2.088, "O195": 2.107, "O106": 2.154, "O109": 2.161, "O50": 2.21, "O69": 2.277}}], "end": [{"atom": "H226", "bonds_angstrom": {"Hf40": 1.948, "Hf24": 2.022}, "bond_angles_degrees": [134.1]}, {"atom": "H227", "bonds_angstrom": {"Hf20": 1.876, "Hf24": 1.884}, "bond_angles_degrees": [133.3]}, {"atom": "Hf24", "bonds_angstrom": {"H227": 1.884, "O72": 1.95, "H226": 2.022, "O162": 2.03, "O80": 2.1, "O191": 2.15, "O195": 2.7}}, {"atom": "Hf40", "bonds_angstrom": {"H226": 1.948, "O46": 1.967, "O50": 2.058, "O198": 2.153, "O207": 2.288, "O114": 2.289}}, {"atom": "Hf20", "bonds_angstrom": {"H227": 1.876, "O195": 2.069, "O106": 2.09, "O91": 2.105, "O109": 2.176, "O69": 2.179, "O50": 2.365}}]}, "near_atoms_in_HSE06_angstrom": {"start": {"H227": [1.72, 2.44, 0.4], "H226": [1.97, 1.75, 0.53], "Hf24": [-0.01, -1.96, -0.37], "Hf40": [-1.57, 1.28, -0.28], "O50": [-0.27, 1.93, -1.69], "O46": [-0.74, 2.11, 1.31], "O162": [-1.81, -1.7, 0.62], "Hf20": [0.93, 0.26, -2.51], "O195": [1.71, -1.49, -1.64], "O72": [1.21, -2.08, 1.16], "O114": [-2.81, -0.15, -1.42], "O49": [0.88, 0.92, 2.93], "O91": [2.71, 0.86, -1.61], "O80": [-0.85, -2.44, -2.23], "O207": [-3.24, 0.65, 1.28], "Si125": [0.11, 2.33, 2.66], "O197": [-1.43, -1.51, 3.2], "O109": [-0.76, -0.02, -3.84], "Hf10": [3.78, -0.84, -1.16], "Si126": [2.76, -2.5, 1.32], "Hf36": [-3.94, -1.06, 0.18], "O191": [-0.3, -4.1, -0.48], "O198": [-3.08, 2.56, -1.27], "Zr3": [-2.34, -1.46, -3.23], "Hf34": [0.69, 3.61, -2.4], "O69": [1.64, 2.07, -3.69], "O106": [1.73, -0.86, -4.17], "O95": [1.11, 3.62, 2.68], "O180": [0.92, 4.64, -0.45], "O61": [3.53, 2.23, 2.56], "Hf8": [3.59, 2.32, -2.8], "O193": [2.71, 3.86, -1.91], "O83": [3.06, 4.53, 1.3], "Si131": [4.2, 3.4, 1.67]}, "top, those over 0.1 Å from the start": {"H227": [0.0, 0.0, 0.0], "H226": [0.03, -0.33, 0.89], "Hf40": [-1.64, 1.38, -0.29], "O46": [-0.73, 2.22, 1.27], "O162": [-1.89, -1.78, 0.58], "O72": [1.33, -2.24, 1.12], "Si126": [2.88, -2.56, 1.3], "O61": [3.51, 2.18, 2.47]}, "end, those over 0.1 Å from the start": {"H227": [-0.15, -0.34, -1.37], "H226": [-0.68, -0.07, 0.52], "Hf24": [-0.22, -1.87, -0.28], "Hf40": [-1.63, 1.5, -0.14], "O50": [-0.21, 1.92, -1.57], "O46": [-0.8, 2.4, 1.4], "O162": [-2.0, -2.06, 0.68], "Hf20": [1.07, 0.26, -2.67], "O195": [1.93, -1.44, -1.86], "O72": [1.22, -2.01, 1.04], "O114": [-2.69, -0.12, -1.37], "O49": [0.8, 1.01, 2.92], "Si125": [0.09, 2.46, 2.74], "O197": [-1.5, -1.77, 3.23], "O191": [-0.23, -4.01, -0.46], "O106": [1.76, -0.8, -4.33], "O95": [1.15, 3.7, 2.75], "O61": [3.46, 2.17, 2.4]}}, "other_routes_in_r²SCAN": ["It came to the given one's energies again."], "run_times": ["r²SCAN relaxation in our DFT code (225 atoms): 88 s on 16 vCPUs (AMD EPYC).", "r²SCAN single point with a search for lower states in our DFT code, 5 runs (224 to 226 atoms): 170 to 836 s each on 16 vCPUs (AMD EPYC, AMD EPYC 9755, Intel Xeon, Intel Xeon 6975P-C).", "sketches of the reaction's routes from a model of springs, 2 runs: 6 s each on 2 vCPUs (AMD EPYC).", "searches for saddles and their ends with a learned potential, and not DFT, 2 runs (226 atoms): 50 to 73 s each on one shared H100.", "r²SCAN single point in our DFT code, 4 runs (226 atoms): 66 to 272 s each on 16 vCPUs (AMD EPYC 9755, Intel Xeon).", "r²SCAN relaxation of a reaction's end in our DFT code, 9 runs (224 to 226 atoms): 117 to 895 s each on 16 vCPUs (AMD EPYC, Intel Xeon).", "search of the reaction's routes with the learned potential PET-MAD, 2 runs (226 atoms): 851 to 1,623 s each on 16 vCPUs (AMD EPYC).", "r²SCAN elastic band in our DFT code, 4 runs (226 atoms): 1,744 to 3,018 s each on 16 vCPUs (Intel Xeon).", "HSE06 relaxation in our DFT code (225 atoms): 561 s on 16 vCPUs (AMD EPYC).", "HSE06 single point with a search for lower states in our DFT code (225 atoms): 45 s on one H200.", "HSE06 relaxation of a reaction's end in our DFT code, 3 runs (224 to 226 atoms): 757 to 2,585 s each on 16 vCPUs (AMD EPYC, Intel Xeon).", "HSE06 elastic band in our DFT code (226 atoms): 3,384 s on 32 vCPUs (AMD EPYC).", "HSE06 single point with a search for lower states in our DFT code, 4 runs (224 to 226 atoms): 988 to 2,357 s each on 32 vCPUs (AMD EPYC, Intel Xeon).", "HISS single point with a search for lower states in our DFT code, 4 runs (224 to 226 atoms): 1,162 to 2,841 s each on 32 vCPUs (AMD EPYC, Intel Xeon).", "HISS single point with a search for lower states in our DFT code (225 atoms): 69 s on one H200.", "RPBE single point with a search for lower states in our DFT code, 5 runs (224 to 226 atoms): 132 to 469 s each on 16 vCPUs (AMD EPYC 9755, Intel Xeon).", "r²SCAN+rVV10 single point with a search for lower states in our DFT code, 5 runs (224 to 226 atoms): 168 to 365 s each on 16 vCPUs (AMD EPYC, Intel Xeon, Intel Xeon 6975P-C).", "r²SCAN displacements of hydrogen in our DFT code, 3 runs (226 atoms): 335 to 590 s each on 16 vCPUs (AMD EPYC, AMD EPYC 9755, Intel Xeon)."]}